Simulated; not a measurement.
{"formula": "Mg(OH)2", "space_group": "P-3m1", "property": "relaxed structure and ground state", "method": {"name": "PBE+D3", "program": "dft", "in_general": "The crystal is relaxed with density functional theory in a plane-wave PAW code, using PBE+D3, with spin. That is PBE, a GGA functional, with the D3(BJ) correction for dispersion forces. DFT starts from a learned potential's guess (PET-MAD or PET-OMat) where that lies near the starting structure, and from the starting structure too where the guess goes far. A few collinear magnetic orders are tried wherever a moment survives, and the relaxation keeps the starting symmetry unless such an order lowers it. All this is at 0 K, for perfectly ordered crystals, without zero-point energy, spin–orbit coupling or a Hubbard U."}, "structure": {"cell": {"a": 3.159, "c": 4.609}, "sites": [["Mg", "1a", 0, 0, 0], ["O", "2d", "1/3", "2/3", 0.2258], ["H", "2d", "1/3", "2/3", 0.436]], "relaxed_in": "PBE+D3", "starting_structure": "a measured one from the Crystallography Open Database", "before_relaxation": {"space_group": "P-3m1", "cell": {"a": 3.142, "c": 4.766}, "sites": [["Mg", "1a", 0, 0, 0], ["O", "2d", "1/3", "2/3", 0.2216], ["H", "2d", "1/3", "2/3", 0.4303]]}}, "values": {"volume_Å3_per_atom": 7.97, "density_g_per_cm3": 2.43, "formation_energy_eV_per_atom": -1.787, "band_gap_eV": 4.51, "least_direct_gap_eV": 4.51, "magnetic_order": "none"}, "measured": ["Measured at an unlisted temperature: a = 3.142 Å and c = 4.766 Å (Neues Jahrbuch für Mineralogie. Monatshefte, page 137, 1967; COD 1000054). The relaxed volume is 2.2% smaller. In the measured cell, the relaxed fractional coordinates put every atom within 0.03 Å of its measured place."], "notes_on_the_results": {"notes": ["Relaxed Mg(OH)₂: space group P-3m1, 5 atoms in the primitive cell, 7.97 Å³ per atom, 2.43 g/cm³", "Neighbours: Mg has 6 O at 2.10 Å [MgO₆ octahedron, angles 82 to 98°]. O has 1 H at 0.97 Å and 3 Mg at 2.10 Å. H has 1 O at 0.97 Å, and faces 3 O at 2.40 Å (O–H···O 131°). The shortest Mg–Mg distance is 3.16 Å.", "The strongest bonds, judged by their lengths, form layers, and the shortest contact between those is H–H at 1.92 Å. Between atoms other than H it is O–O at 3.12 Å.", "Formation energy: −1.787 eV per atom, from hcp Mg (space group P6_3/mmc), O₂ molecules and H₂ molecules.", "Magnetism: no moments survive from a start with parallel spins.", "Band gap (PBE+D3): 4.51 eV, direct, at Γ."]}, "run_times": {"this_calculation": ["PBE+D3 single point (5 atoms, 245 k-points, spin-polarised): 1 s on 4 vCPUs (AMD EPYC).", "PBE+D3 relaxation, 2 runs (5 atoms): 3 s (245 k-points, 8 steps) and 10 s (1,176 k-points, 2 steps) on 4 vCPUs.", "PBE+D3 single point with band energies, 2 runs (5 atoms, 245 k-points): 3 s (bands at 4 k-points) and 5 s (bands at 192 k-points) on 4 vCPUs (Intel Xeon).", "s-dftd3, D3 dispersion energies at several volumes (5 atoms): 1 s on 4 vCPUs (AMD EPYC).", "Together these used 92 vCPU-seconds."]}}